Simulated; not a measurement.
{"formula": "Tl4Y3NpSe8", "space_group": "R-3m", "property": "relaxed structure and formation energy", "method": {"name": "r²SCAN+rVV10", "program": "dft", "known_error": "On compounds of Pa to Cm in our tests, with or without rVV10, it missed over 50 measured formation enthalpies by 0.07 to 0.08 eV per atom and 147 volumes by 2.2% on average."}, "notes": ["A learned potential took the relaxation's first steps, and DFT finished it. No distortion of lower symmetry was looked for, except any that an order of spins or orbitals brings, so the crystal may be unstable against one.", "The values with spin–orbit coupling rest on a further run, with no atom moved and the spins started along c. All the others leave it out. With Pa to Cm we haven't tested the coupling's effect on the formation energy against measurement, and it can differ much between functionals and between programs.", "The hull is built from a list of measured and predicted phases of these elements, in the same method. Most of those were relaxed by a learned potential and then loosely by DFT, which in a few left the potential's cell as it was.", "In our tests the cohesive energies of 22 transition metals missed by 0.4 eV per atom on average, and a compound carries its elements' errors in proportion.", "In our tests the cohesive energies of Th to Cm missed by up to 1 eV per atom.", "Without spin–orbit coupling, which lowers free atoms of Tl, Pb, Bi and Po, the cohesive energy is too high.", "A label such as Tl1 counts that element's sites, in the structure's order.", "The formation energy is relative to hcp Tl, hcp Y (ferromagnetic in r²SCAN+rVV10, unlike the real metal; the moments lower that metal by about 40 meV per Y atom), α-Np and trigonal Se.", "Our list of phases has no other structure of this formula, so none was compared.", "A partly filled 5f shell has several states in r²SCAN, and a calculation can end in one that is up to 0.1 eV per atom above the lowest, with another gap and another ranking of the magnetic orders.", "The moments on neptunium are the spins alone, without the orbital moment, which opposes the spin and is usually as large or larger. The real moments on neptunium, and their order, may be quite different, or they may vanish.", "Neptunium has no stable isotope, so this crystal is radioactive.", "With spin–orbit coupling a gap in r²SCAN+rVV10 is usually too narrow, so it needn't be nearer the real one than the gap without.", "r²SCAN+rVV10 can choose the wrong magnetic order, or give one to a crystal that really has none."], "caution": "Some of these results are doubtful; see the notes after them.", "structure": {"cell": {"a": 8.348, "c": 23.018}, "sites": [["Tl", "3a", 0, 0, 0], ["Tl", "9e", 0.5, 0, 0], ["Y", "9d", 0.5, 0, 0.5], ["Np", "3b", 0, 0, 0.5], ["Se", "6c", 0, 0, 0.2353], ["Se", "18h", 0.1638, 0.8362, 0.0975]], "relaxed_in": "r²SCAN+rVV10", "before_relaxation": {"source": "a calculated one from the Alexandria database", "space_group": "R-3m", "cell": {"a": 8.408, "c": 23.276}, "sites": [["Tl", "3a", 0, 0, 0], ["Tl", "9e", 0.5, 0, 0], ["Y", "9d", 0.5, 0, 0.5], ["Np", "3b", 0, 0, 0.5], ["Se", "6c", 0, 0, 0.2348], ["Se", "18h", 0.1653, 0.8347, 0.0983]]}}, "values": {"formation_energy_eV_per_atom": -1.545, "energy_above_hull_meV_per_atom": 2, "cohesive_energy_eV_per_atom": 4.61, "band_gap_eV": 1.29, "density_g_per_cm3": 7.0, "volume_Å3_per_atom": 28.94, "magnetic_order": "ferromagnetic", "kind_of_order_is_decided_in_this_method": false, "net_moment_μB_per_formula_unit": 4.0, "formation_energy_with_spin_orbit_eV_per_atom": -1.495, "band_gap_with_spin_orbit_eV": 1.03, "dimensions_of_bonding": 3, "is_polar": false, "nearest_neighbours_Å": {"Y–Se": 2.87, "Np–Se": 2.92, "Tl–Se": 3.26}, "neighbours": {"Tl1": "6 Se at 3.26 Å [TlSe₆ octahedron, angles 78 to 102°]", "Tl2": "6 Se (2 at 3.30 and 4 at 3.31 Å) [TlSe₆ octahedron, angles 78 to 102°]", "Y": "6 Se (4 at 2.87 and 2 at 2.88 Å) [YSe₆ octahedron, angles 87 to 93°]", "Np": "6 Se at 2.92 Å [NpSe₆ octahedron, angles 87 to 93°]", "Se1": "3 Y at 2.88 Å and 3 Tl at 3.30 Å", "Se2": "2 Y at 2.87 Å, 1 Np at 2.92 Å and 3 Tl (1 at 3.26 and 2 at 3.31 Å)"}, "lowest_mixture_of_other_formulas": [{"formula": "TlYSe2", "space_group": "R-3m", "share_of_atoms": 0.75, "formation_energy_eV_per_atom": -1.608, "structure_is_from": "the Materials Project"}, {"formula": "TlNpSe2", "space_group": "R-3m", "share_of_atoms": 0.25, "formation_energy_eV_per_atom": -1.367, "structure_is_from": "OQMD"}], "energy_above_that_mixture_meV_per_atom": 2}, "notes_on_the_results": {"notes": ["Another state ties with parallel spins, which are shown by convention.", "Through its 6 Se, Tl1 shares edges with 6 Tl and 6 Y, and corners with 6 Np. Through its 6 Se, Tl2 shares edges with 6 Tl, 4 Y and 2 Np, and corners with 6 Y. Through its 6 Se, Y shares edges with 6 Tl, 4 Y and 2 Np, and corners with 6 Tl. Through its 6 Se, Np shares edges with 6 Tl and 6 Y, and corners with 6 Tl.", "The magnetic order is undecided, since the lowest states are too close to rank with confidence.", "The magnetic order is in doubt, since the runs that ranked the orders may have filled the orbitals differently.", "Whether the band gap is direct is left open, since the calculated cell is nearly 4 copies of a smaller one, whose bands it folds together. r²SCAN puts the filled 5f levels of neptunium too high and the empty ones too low, so the real gap may be much wider than r²SCAN's.", "A run with spin–orbit coupling can settle in several states, so it was started both afresh and from the saved density of a run without the coupling. The start from the density gives the values with the coupling, since it ended 73 meV per Np atom below the fresh start, which had a gap of 0.77 eV. These starts can't rule out a still lower state. Each run that read the density was on the DFT code, and its time includes a repeat of the run that saved it."]}, "run_times": {"relaxation_and_ground_state": ["The learned potential PET-OMat, first guess at the structure, which DFT may not use (16 atoms): 14 s on 4 vCPUs (Intel Xeon).", "r²SCAN+rVV10 single point, 4 runs (16 atoms, spin-polarised): from 78 s (36 k-points, light settings) to 3.0 min (25 k-points) on 4 vCPUs (Intel Xeon), summing to 7.5 min.", "r²SCAN+rVV10 single point, 3 runs (32 atoms, spin-polarised, light settings): from 67 s (16 k-points) to 1.9 min (18 k-points) on 16 vCPUs (Intel Xeon), summing to 4.8 min.", "r²SCAN+rVV10 single point (32 atoms, 48 k-points, spin-polarised): 16 min on 32 vCPUs (Intel Xeon).", "r²SCAN+rVV10 relaxation, 5 runs (spin-polarised): from 47 s (16 atoms, 108 k-points, 2 steps) to 33 min (32 atoms, 12 k-points, 5 steps) on 16 vCPUs, summing to 57 min.", "r²SCAN+rVV10 relaxation, 2 runs (32 atoms, spin-polarised): 22 min (48 k-points, 2 steps) and 33 min (24 k-points, 5 steps) on 32 vCPUs (Intel Xeon).", "r²SCAN+rVV10 single point with band energies, 4 runs (16 atoms, spin-polarised): from 62 s (16 k-points, bands at 12 k-points) to 1.7 min (108 k-points, bands at 37 k-points) on 16 vCPUs (Intel Xeon), summing to 5.4 min.", "r²SCAN+rVV10+SOC single point with band energies, 2 runs (16 atoms, 16 k-points): 88 s (bands at 12 k-points) and 18 min (with a search for the band edges over many further k-points) on 16 vCPUs.", "r²SCAN+rVV10+SOC single point with band energies, 2 runs (16 atoms, 16 k-points): 12 min (bands at 12 k-points) and 33 min (with a search for the band edges over many further k-points) on 4 vCPUs (Intel Xeon).", "Together these used 64 vCPU-hours."]}}